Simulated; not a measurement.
{"formula": "SrAg2Al5", "space_group": "Immm", "property": "orbital make-up of the electronic states", "method": {"name": "r²SCAN, with Löwdin's projections of the states", "program": "our DFT code", "known_error": "In our tests on 61 crystals, our DFT code and VASP agreed within 0.05 eV on a centre and 1 point on a share nine times in ten, but another choice of orbitals often changes a share by 10 to 60% of itself, and typically moves a centre by 0.1 eV, or by 0.3 for an early metal's d and 0.7 for a metal's p."}, "notes": ["Our DFT code projects the states on free atoms' orbitals, made orthogonal by Löwdin's method, and our own script averages over energy, so counts and shares are approximate.", "A shell's centre is the mean energy of the middle 80% of its filled states, over all its element's atoms, and its marks are the means around their 10% and 90% points. Its count includes its share of the bonds, so a formally empty shell has one too.", "Energies are from the Fermi level, and states are counted down to −12 eV, or −17 for Al 3p. A shell may have gaps between its marks, so its centre is a mean and needn't be a level. Weight in a distant band can pull a mark far out, and the centre too.", "Densities of states are of both spins, and are converged to about 5%, except beside narrow peaks and in dips. Those at the Fermi level are averaged over about 0.1 eV, so beside a steep edge they take in its tail.", "The rest of the states lies in shells that aren't named, such as most elements' outer s, or in no orbital, as between the atoms. Most metals' empty p shells aren't projected on, so their neighbours' counts and shares take in part of that weight.", "The empty d shell of Sr is projected on for the shares, and not for the counts.", "The d shell of Sr is wide enough to take in part of the neighbours' states, so its weight at the Fermi level can be too high."], "structure": {"cell": {"a": 4.171, "b": 7.497, "c": 10.139}, "sites": [["Sr", "2a", 0, 0, 0], ["Ag", "4j", 0.5, 0, 0.2499], ["Al", "2d", 0.5, 0, 0.5], ["Al", "8l", 0, 0.1839, 0.3573]], "relaxed_in": "r²SCAN", "starting_structure": "a calculated one from the Open Quantum Materials Database"}, "values": {"filled_shells": {"Ag 4d": {"electrons_per_atom": 9.7, "centre_eV": -6.25, "lower_mark_eV": -6.9, "upper_mark_eV": -5.0}, "Al 3p": {"electrons_per_atom": 2.4, "centre_eV": -3.46, "lower_mark_eV": -7.6, "upper_mark_eV": -0.8}}, "states_at_the_fermi_level_per_eV_per_atom": 0.26, "mean_states_per_eV_per_atom_in_ranges_from_the_fermi_level": {"−1.5 to 0 eV": 0.33, "−0.3 to 0 eV": 0.28, "0 to 0.3 eV": 0.27, "0 to 1.5 eV": 0.28}, "shares_at_the_fermi_level_percent": {"Al 3p": 61, "Sr 4d": 12, "Ag 4d": 5, "the rest": 22}, "states_at_the_fermi_level_per_eV_per_atom_of_its_element": {"Sr 4d": 0.25, "Ag 4d": 0.047, "Al 3p": 0.25}}, "ground_state": {"method": "r²SCAN", "program": "our DFT code", "energy_above_hull_meV_per_atom": 18, "magnetic_order": "none"}, "notes_on_the_results": {"notes": ["Within 1.5 eV of the Fermi level the density of states, per eV and atom and averaged over about 0.1 eV, is highest (0.47) at the upper end of that range. Within 1.5 eV of the Fermi level it is lowest (0.18) at +0.85 eV."]}, "run_times": {"this_property": ["Our DFT code, r²SCAN single point with density of states, 2 runs (8 atoms, 10×10×10 k-mesh, 18×18×18 k-mesh for the density of states): 36 to 37 s each on 16 vCPUs (AMD EPYC).", "Of these, the runs added for the analysis of the shells (methods run: r²SCAN) used 9.9 vCPU-minutes.", "Of these, the runs added for the analysis of the Fermi level (methods run: r²SCAN) used 9.6 vCPU-minutes.", "A calculation may also rest on runs that weren't added for it."]}}